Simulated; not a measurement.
{"property": "core-level binding energies and their shifts (XPS)", "surface": "hydroxylated α-Al₂O₃(0001), with 15.3 bridging OH per nm²", "species": "What this step leaves on the surface.", "step": "Oxidant's insertion, on hydroxylated α-Al₂O₃(0001), with 15.3 bridging OH per nm²: first AlMe₂(OiPr) monomer binds at O–H and loses Me as CH₄; and in this step H₂O₂ puts one oxygen into the grafted atom's bond to Me", "equation": "O–AlMe(OiPr)* + H₂O₂ → O–Al(OMe)(OiPr)* + H₂O", "notation": "A star marks what is bound to the surface. The atoms before a grafted atom count the surface's hydrogens that its ligands have taken, and it may be bonded to more. Me is methyl and OiPr is isopropoxo.", "molecules": ["AlMe₂(OiPr), isopropoxodimethylaluminium (DMAI)", "H₂O₂, hydrogen peroxide"], "structure_from": "r²SCAN+rVV10 in our DFT code relaxed it, after a search with a learned potential. In that functional the step's energy is -3.98 eV, where a negative one is downhill. That doesn't show that the step occurs, and the product may have lower forms.", "series": ["Core levels after a step on several surfaces: first AlMe₂(OiPr) monomer binds at X–H and loses Me as CH₄; and in this step H₂O₂ puts one oxygen into the grafted atom's bond to Me, changing the surface", "Core levels after a step on hydroxylated α-Al₂O₃(0001), with 15.3 bridging OH per nm²: first a precursor of Al binds at O–H and loses Me as CH₄; and in this step H₂O₂ puts one oxygen into the grafted atom's bond to Me, changing the rest of the precursor", "Core levels after a step on hydroxylated α-Al₂O₃(0001), with 15.3 bridging OH per nm²: first AlMe₂(OiPr) monomer binds at O–H and loses Me as CH₄; and in this step a molecule puts one oxygen into the grafted atom's bond to Me, changing the molecule"], "slab": "The slab was cut from the bulk crystal, with 4 Al–O₃–Al layers, of which the lowest is held. Each outer Al was replaced by three H. Its back is bare and relaxed. Here its cell has 50 Al, 86 O, 30 H and 4 C in all, on 1.37 nm², which makes 0.73 of the added species per nm².", "definition": "A binding energy is the energy that takes one electron out of that atom's core shell, with the other electrons relaxed and the nuclei held, as in the main line of an X-ray photoelectron spectrum (XPS). It counts from the clean face's vacuum level, with the substrate's own lines held where they are on the clean face, as spectra are aligned in practice. A measured spectrum counts from the sample's Fermi level, and so lies several eV lower, so it's the distances between the lines here, the substrate's included, that compare with one. A shift is this line less the other, so that a positive one is a higher binding energy. Its initial-state part is the change in the depth of the shell's Kohn–Sham level without a hole, and its final-state part is the rest, which is negative where the hole is better screened. Satellites, multiplets and vibrations are left out.", "method": "Plane-wave PAW DFT in VASP 6.6.1, in r²SCAN, HSE06 and PBEsol, all on that one structure, with a cutoff of 450 eV, real-space projectors, Gaussian smearing of 0.05 eV, the Γ point, and the Coulomb kernel cut off across the vacuum. The PAW files are Al_GW, O, H and C. Each energy is the difference of two self-consistent total energies, with and without the hole (ΔSCF). The hole is spherical and has no spin, and the rest of the core is frozen. The runs have no spin. The electron leaves the slab. Our own classical correction turns the thin slab, with a hole in every cell, into a thick solid with one hole. It treats the hole as a charge in a layered dielectric (after Komsa and Pasquarello, Phys. Rev. Lett. 110, 095505, 2013), whose permittivity is the slab's own answer to a field in r²SCAN. With a hole the bands' fillings are held, with few or no empty bands, so VASP's warnings of too few bands and of their order are expected. The energy is minimised until a step gains under 3 meV, or for at most 16 steps (twice, if those still gain over 30), in PBEsol from the ground state's orbitals, and then in each other functional from the last one's. That aims at the state which grows out of the ground state, though where the hole pulls an empty level down, electrons can drift into it. Charges are Bader's, from critic2, and count the hole's own. They're only a rough guide to a shift, since a hole makes its atom's basin swell, and the border between two atoms of one element moves easily. So a species' gain of Bader electrons overstates what the hole draws from the slab, most of all where its atom is bonded to the surface. A bond here is a distance within about 0.4 Å of the sum of two covalent radii. For H that is 0.3 Å, so a line's fragment may be named without an H that bridges to the surface.", "scale": "The calculation gives only differences, so each functional is made to match one measured line of each element, which no shift depends on: Al 2p3/2 at 72.7 eV from the Fermi level in aluminium (as given by Preobrajenski et al., 2021), with HSE06 made to match r²SCAN on AlCl3 gas instead; O 1s at 539.9 eV in H2O gas (as given by Ozaki et al., 2016); C 1s at 290.84 eV in CH4 gas (as given by Wang and Chong, 2025). ", "known_errors": "Our lab check was on OH, water and small molecules on oxides, half of them on TiO₂. r²SCAN missed 14 measured shifts between two lines of one element in one sample by 0.30 eV on average, or 11% of their mean size (HSE06 by 0.31 eV and PBEsol by 0.29 eV), and by 1.1 at most, and had the right sign in 14 of the 14 of 0.2 eV or more. It missed 4 distances between lines of unlike elements by 0.34 eV on average, or 0.16% (HSE06 by 0.26 eV and PBEsol by 0.53 eV), and by 0.5 at most. That met our own marks. It had no case like this one, with such a species on this sort of substrate, so these values' errors may be larger. The scale of Al is set in a metallic crystal, and carries over to other materials less well. On such scales r²SCAN's binding energies of gases were off from measurements by -0.1 to +0.1 eV for Sn, -1.2 to -0.3 eV for Ti, -1.1 to -0.3 eV for Cr, +0.3 to +0.4 eV for Fe and +0.2 to +0.9 eV for Co (at most 0.3%), and no other element was tested. A distance between such a line and another element's has that error too, and shifts between like compounds should be surer. On the molecules by which we chose the PAW files, r²SCAN's shifts differed on average from those of all-electron PySCF, whose whole core relaxes, by 0.15 eV for Al (6%; 6 molecules; 0.09 eV in the final-state part alone), 0.03 eV for O (2%; 8 molecules; 0.05 eV in the final-state part alone) and 0.05 eV for C (1%; 10 molecules; 0.03 eV in the final-state part alone). In tests on a few insulators and semiconductors, a line moved by 0.03 eV on average and 0.16 at most with the holes twice as far apart, at the same coverage (21 holes, in PBEsol); by 0.03 eV on average and 0.10 at most with a thicker slab (9 holes, in PBEsol); by 0.01 eV on average and 0.08 at most with a finer k-mesh (15 holes, in PBEsol); by 0.03 eV on average and 0.13 at most with a cutoff of 600 eV and exact projectors (9 holes, in r²SCAN). Between our thin slabs of one compound, the distance of the substrate's own lines from each other varies by up to about 0.4 eV (0.7 in SrTiO₃). No shift of a surface species from a free molecule was checked against measurements, and such a one also has the error of the face's vacuum level. The lines are for this coverage, and include the field of the species in the other cells. In three PBEsol tests outside metals, a quarter of the coverage moved a line by 0.14 to 0.37 eV, or 14 to 27% of the species' change to the vacuum level. A line also depends on its structure: bonds 0.02 Å shorter moved one molecule's Hf 4f by 0.22 eV.", "substrate": {"about": "Its own lines are of a hole on one atom near the clean slab's middle, which is only 4 Å under its outermost atoms, moved by their initial-state shifts to the mean of that element's atoms there.", "binding_energy_eV": {"Al 2p3/2": {"r²SCAN": 77.52, "HSE06": 77.42, "PBEsol": 77.28}, "O 1s": {"r²SCAN": 534.24, "HSE06": 534.16, "PBEsol": 534.34}}, "standard_deviation_of_those_atoms'_levels_in_r²SCAN_eV": {"Al": 0.13, "O": 0.04}, "electronic_permittivity_in_the_slab's_middle_in_r²SCAN": 3.1, "change_of_the_vacuum_level_from_the_clean_face's_in_r²SCAN_eV": 0.66}, "lines": [{"line": "Al 2p3/2", "atom": "Al1", "which_is": "Al in C4H10AlO2, bonded to 2 O, and to 3 O of the surface", "atoms_like_it_with_itself": 1, "bond_lengths_ang": {"O": [1.72, 1.78], "surface O": [1.77, 1.89, 2.23]}, "height_over_the_clean_face's_outermost_heavy_atom_ang": 1.3, "binding_energy_eV": {"r²SCAN": 77.65, "HSE06": 77.59, "PBEsol": 77.46}, "shifts": [{"from": "the substrate's own line", "eV": {"r²SCAN": 0.13, "HSE06": 0.17, "PBEsol": 0.18}, "initial-state_part_in_r²SCAN_eV": -0.24, "final-state_part_in_r²SCAN_eV": 0.37}, {"from": "free AlMe2(OiPr)'s Al bonded to O and 2 C", "eV": {"r²SCAN": -1.78, "HSE06": -1.84, "PBEsol": -1.91}, "initial-state_part_in_r²SCAN_eV": -0.96, "final-state_part_in_r²SCAN_eV": -0.82}], "in_r²SCAN": {"bader_charge_without_and_with_the_hole_e": [2.49, 2.94], "species'_gain_of_bader_electrons_with_the_hole": 0.29, "correction_for_the_hole's_images_already_included_eV": 2.42}}, {"line": "O 1s", "atom": "O2", "which_is": "O in C4H10AlO2, bonded to C and Al", "atoms_like_it_with_itself": 2, "bond_lengths_ang": {"C": [1.39], "Al": [1.72]}, "height_over_the_clean_face's_outermost_heavy_atom_ang": 2.6, "binding_energy_eV": {"r²SCAN": 535.03, "HSE06": 534.96, "PBEsol": 535.13}, "shifts": [{"from": "the substrate's own line", "eV": {"r²SCAN": 0.79, "HSE06": 0.8, "PBEsol": 0.79}, "initial-state_part_in_r²SCAN_eV": 0.03, "final-state_part_in_r²SCAN_eV": 0.76}, {"from": "free AlMe2(OiPr)'s O bonded to C and Al", "eV": {"r²SCAN": -1.77, "HSE06": -1.79, "PBEsol": -1.79}, "initial-state_part_in_r²SCAN_eV": -1.3, "final-state_part_in_r²SCAN_eV": -0.47}], "in_r²SCAN": {"bader_charge_without_and_with_the_hole_e": [-1.39, -0.76], "species'_gain_of_bader_electrons_with_the_hole": 0.11, "correction_for_the_hole's_images_already_included_eV": 2.55}}, {"line": "C 1s", "atom": "C3", "which_is": "C in C4H10AlO2, bonded to 3 H and O", "atoms_like_it_with_itself": 1, "bond_lengths_ang": {"H": [1.1, 1.1, 1.1], "O": [1.39]}, "height_over_the_clean_face's_outermost_heavy_atom_ang": 2.8, "binding_energy_eV": {"r²SCAN": 290.24, "HSE06": 290.23, "PBEsol": 290.17}, "shifts": [{"from": "free AlMe2(OiPr)'s C bonded to 3 H and Al", "eV": {"r²SCAN": 0.66, "HSE06": 0.62, "PBEsol": 0.5}, "initial-state_part_in_r²SCAN_eV": 1.06, "final-state_part_in_r²SCAN_eV": -0.4}], "in_r²SCAN": {"bader_charge_without_and_with_the_hole_e": [0.65, -0.51], "species'_gain_of_bader_electrons_with_the_hole": 0.08, "correction_for_the_hole's_images_already_included_eV": 2.59}}, {"line": "C 1s", "atom": "C4", "which_is": "C in C4H10AlO2, bonded to H, O and 2 C", "atoms_like_it_with_itself": 1, "bond_lengths_ang": {"H": [1.1], "O": [1.41], "C": [1.52, 1.53]}, "height_over_the_clean_face's_outermost_heavy_atom_ang": 3.4, "binding_energy_eV": {"r²SCAN": 290.09, "HSE06": 290.11, "PBEsol": 290.14}, "shifts": [{"from": "free AlMe2(OiPr)'s C bonded to H, O and 2 C", "eV": {"r²SCAN": -1.81, "HSE06": -1.83, "PBEsol": -1.8}, "initial-state_part_in_r²SCAN_eV": -1.06, "final-state_part_in_r²SCAN_eV": -0.75}], "in_r²SCAN": {"bader_charge_without_and_with_the_hole_e": [0.6, -0.54], "species'_gain_of_bader_electrons_with_the_hole": 0.09, "correction_for_the_hole's_images_already_included_eV": 2.67}}, {"line": "C 1s", "atom": "C5", "which_is": "C in C4H10AlO2, bonded to 3 H and C", "atoms_like_it_with_itself": 2, "bond_lengths_ang": {"H": [1.09, 1.09, 1.1], "C": [1.52]}, "height_over_the_clean_face's_outermost_heavy_atom_ang": 4.1, "binding_energy_eV": {"r²SCAN": 288.89, "HSE06": 288.89, "PBEsol": 288.91}, "shifts": [{"from": "free AlMe2(OiPr)'s C bonded to 3 H and C", "eV": {"r²SCAN": -1.41, "HSE06": -1.41, "PBEsol": -1.41}, "initial-state_part_in_r²SCAN_eV": -0.72, "final-state_part_in_r²SCAN_eV": -0.69}], "in_r²SCAN": {"bader_charge_without_and_with_the_hole_e": [-0.01, -1.09], "species'_gain_of_bader_electrons_with_the_hole": 0.07, "range_of_the_like_atoms'_initial-state_shifts_from_this_one_eV": [0.0, 0.13], "correction_for_the_hole's_images_already_included_eV": 2.75}}, {"line": "O 1s", "atom": "O6", "which_is": "surface O bonded to H and 2 Al, and to Al of the species", "atoms_like_it_with_itself": 1, "bond_lengths_ang": {"H": [0.98], "Al": [1.86, 1.95], "species Al": [2.23]}, "hydrogen_bonds": ["donated to O, 2.18 Å from the H", "donated to O, 2.00 Å from the H"], "height_over_the_clean_face's_outermost_heavy_atom_ang": 0.0, "binding_energy_eV": {"r²SCAN": 535.8, "HSE06": 535.72, "PBEsol": 535.79}, "shifts": [{"from": "the substrate's own line", "eV": {"r²SCAN": 1.56, "HSE06": 1.57, "PBEsol": 1.45}, "initial-state_part_in_r²SCAN_eV": 0.93, "final-state_part_in_r²SCAN_eV": 0.63}], "in_r²SCAN": {"bader_charge_without_and_with_the_hole_e": [-1.54, null], "correction_for_the_hole's_images_already_included_eV": 2.25}}, {"line": "O 1s", "atom": "O7", "which_is": "surface O bonded to H and 2 Al, and to Al of the species", "atoms_like_it_with_itself": 1, "bond_lengths_ang": {"H": [0.99], "Al": [1.86, 2.18], "species Al": [1.89]}, "hydrogen_bonds": ["donated to O, 1.92 Å from the H", "donated to O, 2.21 Å from the H"], "height_over_the_clean_face's_outermost_heavy_atom_ang": 0.1, "binding_energy_eV": {"r²SCAN": 536.21, "HSE06": 536.14, "PBEsol": 536.17}, "shifts": [{"from": "the substrate's own line", "eV": {"r²SCAN": 1.97, "HSE06": 1.98, "PBEsol": 1.82}, "initial-state_part_in_r²SCAN_eV": 1.37, "final-state_part_in_r²SCAN_eV": 0.6}], "in_r²SCAN": {"bader_charge_without_and_with_the_hole_e": [-1.56, -0.95], "correction_for_the_hole's_images_already_included_eV": 2.27}}, {"line": "O 1s", "atom": "O8", "which_is": "surface O bonded to 2 Al, and to Al of the species", "atoms_like_it_with_itself": 1, "bond_lengths_ang": {"Al": [1.8, 1.9], "species Al": [1.77]}, "hydrogen_bonds": ["accepted from O, 2.21 Å from the H"], "height_over_the_clean_face's_outermost_heavy_atom_ang": 0.0, "binding_energy_eV": {"r²SCAN": 533.91, "HSE06": 533.83, "PBEsol": 534.03}, "shifts": [{"from": "the substrate's own line", "eV": {"r²SCAN": -0.33, "HSE06": -0.32, "PBEsol": -0.31}, "initial-state_part_in_r²SCAN_eV": -0.69, "final-state_part_in_r²SCAN_eV": 0.36}], "in_r²SCAN": {"bader_charge_without_and_with_the_hole_e": [-1.64, -0.92], "correction_for_the_hole's_images_already_included_eV": 2.26}}], "agreement_of_the_functionals": {"shifts_whose_sign_they_agree_on": 10, "shifts_whose_sign_they_disagree_on": 0, "their_mean_span": "0.07 eV, or 6% of the shifts' mean size"}, "clean_face's_top_atoms'_binding_energies_in_r²SCAN_eV": ["O bonded to H and 2 Al, 0.0 Å deep: 535.89", "Al bonded to 6 O, 0.9 Å deep: 77.47", "Al bonded to 6 O, 1.2 Å deep: 77.80", "O bonded to 4 Al, 2.2 Å deep: 534.48"], "structure": {"about": "In Å, with z along the outward normal. The atoms with lines are numbered, and the rest of the species and the slab's nearest atoms follow.", "cell_ang": [[12.576, 0.0, 0.0], [-6.288, 10.891, 0.0], [0.0, 0.0, 22.0]], "atoms": ["Al1 0.00 0.00 0.00", "O2 1.02 -0.27 1.36", "C3 2.32 -0.73 1.55", "C4 -1.55 1.12 2.14", "C5 -2.87 0.71 2.78", "O6 1.72 -0.55 -1.32", "O7 0.16 1.46 -1.19", "O8 -0.71 -0.93 -1.32", "H 2.60 -0.65 2.61", "H 3.06 -0.16 0.97", "H 2.43 -1.79 1.27", "C -1.43 2.64 2.05", "O -1.46 0.55 0.86", "H -2.98 1.12 3.79", "H -2.94 -0.38 2.83", "H -3.71 1.07 2.17", "H -0.73 0.74 2.76", "H -0.50 2.91 1.55", "H -2.28 3.05 1.49", "H -1.44 3.10 3.04", "H 2.47 0.07 -1.28", "H -0.71 1.91 -1.22", "H -2.48 0.93 -0.41", "Al -2.26 -0.61 -2.18", "Al 2.18 -2.13 -2.19", "Al 1.32 2.53 -2.19", "Al 0.37 -0.13 -2.66", "H -1.04 -3.11 -1.24", "H -1.51 3.91 -0.43", "H 3.87 -2.34 -0.42", "H 5.01 -0.42 -0.46", "O -2.69 0.93 -1.37", "O -1.17 0.37 -3.50", "H -3.97 2.72 -0.44", "O 0.82 -1.70 -3.47", "H 1.42 -3.52 -0.45", "H -3.00 -1.97 -0.45", "O 1.57 1.07 -3.44", "O 0.90 4.06 -1.30", "O 3.31 -1.19 -3.43", "O -0.08 2.98 -3.43", "O -2.00 -2.05 -3.45", "O 2.83 2.04 -1.34", "O 4.64 -0.15 -1.31"]}, "run_times": ["the ground state of a slab in VASP, in PBEsol and then r²SCAN and then HSE06, with its answer to a field (170 atoms): 1,664 s on 16 vCPUs (AMD EPYC).", "a core hole of a slab in VASP, in PBEsol and then r²SCAN and then HSE06, 8 runs (170 atoms): 896 to 1,364 s each on 16 vCPUs (AMD EPYC, Intel Xeon)."]}